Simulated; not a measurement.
{"series": "Substitutes for Ga, and its vacancy, at the perfect screw dislocation (glide set) in GaAs", "what_changes": "the defect", "about": "These values are gathered from the members' own records, and the series may have further members that aren't given here. A pair of members is compared in the methods that have both. The methods disagree on it if two put it in opposite orders, each by more than any stated margin, and it's otherwise too close to tell if one is within that margin. Signs are counted likewise. A percentage is null where the mean size is within the margin. Agreement between methods doesn't show that they're right.", "quantities": [{"quantity": "the binding energy at the best place found, with the Fermi level at mid-gap unless a note says otherwise, in eV (positive for attraction)", "methods_and_checks": ["Plane-wave PAW DFT, on periodic arrays of dislocations 1 to 4 nm apart. r²SCAN relaxed the structures, and the other methods are single points. This kind of calculation missed its small check against measurements. In Si, r²SCAN binds neutral O 44% and neutral B 90% more strongly than measured, and neutral Au 53% more weakly, though measurements average over sites. A weaker check of sites, mostly against images of nitride alloys, passed with 9 of 10: in eight cases in GaN, AlN and diamond (four from one experiment) r²SCAN puts the solute on the observed side of the core, as its size alone would, and in GaN it picks the dislocation that gathers more Al, but not the one that gathers more Mg. Binding energies in other hosts, and the charge levels, are unchecked."], "members": [{"member": "vacancy", "note": "Its charge is −1 at the core and −2 in the perfect crystal. Its record lists doubts.", "r²SCAN": 1.74, "HSE06": 1.98, "dielectric-dependent r²SCAN hybrid": 1.86}, {"member": "Be", "note": "Its charge is −1 at the core and −1 in the perfect crystal.", "r²SCAN": 0.08, "HSE06": 0.07, "dielectric-dependent r²SCAN hybrid": 0.14}, {"member": "B", "r²SCAN": 0.13, "HSE06": 0.13, "dielectric-dependent r²SCAN hybrid": 0.14}, {"member": "C", "note": "Its charge is +1 at the core and +1 in the perfect crystal. The guest has left its site and is bonded to Ga, as when it changes places with a neighbour, both at the core and in the perfect crystal.", "r²SCAN": 1.16, "HSE06": 1.2, "dielectric-dependent r²SCAN hybrid": 1.23}, {"member": "Mg", "note": "Its charge is −1 at the core and −1 in the perfect crystal.", "r²SCAN": 0.51, "HSE06": 0.54, "dielectric-dependent r²SCAN hybrid": 0.53}, {"member": "Al", "r²SCAN": 0.03, "HSE06": 0.03, "dielectric-dependent r²SCAN hybrid": 0.03}, {"member": "Si", "note": "Its charge is 0 at the core and +1 in the perfect crystal.", "r²SCAN": 0.3, "HSE06": 0.22, "dielectric-dependent r²SCAN hybrid": 0.32}, {"member": "P", "note": "Its charge is 0 at the core and +1 in the perfect crystal. The guest has left its site and is bonded to Ga, as when it changes places with a neighbour, both at the core and in the perfect crystal.", "r²SCAN": 1.31, "HSE06": 1.35, "dielectric-dependent r²SCAN hybrid": 1.35}, {"member": "Ti", "r²SCAN": 0.65, "HSE06": 0.65, "dielectric-dependent r²SCAN hybrid": 0.65}, {"member": "Cr", "note": "Its charge is −1 at the core and −1 in the perfect crystal.", "r²SCAN": 1.08, "HSE06": 1.15, "dielectric-dependent r²SCAN hybrid": 1.12}, {"member": "Mn", "note": "Its charge is −1 at the core and −1 in the perfect crystal.", "r²SCAN": 0.47, "HSE06": 0.52, "dielectric-dependent r²SCAN hybrid": 0.5}, {"member": "Fe", "note": "Its charge is −1 at the core and −1 in the perfect crystal.", "r²SCAN": 0.49, "HSE06": 0.49, "dielectric-dependent r²SCAN hybrid": 0.5}, {"member": "Ni", "note": "Its charge is −1 at the core and −1 in the perfect crystal.", "r²SCAN": 0.49, "HSE06": 0.51, "dielectric-dependent r²SCAN hybrid": 0.48}, {"member": "Cu", "note": "Its charge is 0 at the core and −2 in the perfect crystal.", "r²SCAN": 0.56, "HSE06": 0.77, "dielectric-dependent r²SCAN hybrid": 0.67}, {"member": "Zn", "note": "Its charge is −1 at the core and −1 in the perfect crystal.", "r²SCAN": 0.22, "HSE06": 0.26, "dielectric-dependent r²SCAN hybrid": 0.24}, {"member": "Ge", "note": "Its charge is +1 at the core and +1 in the perfect crystal.", "r²SCAN": 0.4, "HSE06": 0.39, "dielectric-dependent r²SCAN hybrid": 0.41}, {"member": "As", "note": "Its charge is 0 at the core and +1 in the perfect crystal.", "r²SCAN": 1.32, "HSE06": 1.35, "dielectric-dependent r²SCAN hybrid": 1.35}, {"member": "Cd", "note": "Its charge is −1 at the core and −1 in the perfect crystal.", "r²SCAN": 0.5, "HSE06": 0.51, "dielectric-dependent r²SCAN hybrid": 0.52}, {"member": "Sn", "note": "Its charge is +1 at the core and +1 in the perfect crystal.", "r²SCAN": 0.47, "HSE06": 0.48, "dielectric-dependent r²SCAN hybrid": 0.48}, {"member": "Au", "note": "Its charge is 0 at the core and −1 in the perfect crystal.", "r²SCAN": 1.1, "HSE06": 1.1, "dielectric-dependent r²SCAN hybrid": 1.09}], "agreement": {"margin": 0.03, "all methods": {"on_each_member's_sign": {"agree": 19, "disagree": 0, "too_close_to_tell": 1}, "on_each_pair's_order": {"agree": 171, "disagree": 2, "too_close_to_tell": 17}}, "HSE06 against r²SCAN": {"on_each_member's_sign": {"agree": 19, "disagree": 0, "too_close_to_tell": 1}, "on_each_pair's_order": {"agree": 172, "disagree": 2, "too_close_to_tell": 16}, "mean_difference": 0.0345, "mean_absolute_difference_as_percent_of_the_mean_size": 6.8, "mean_absolute_difference_in_changes_between_members_as_percent_of_their_mean_size": 12.9}, "dielectric-dependent r²SCAN hybrid against r²SCAN": {"on_each_member's_sign": {"agree": 19, "disagree": 0, "too_close_to_tell": 1}, "on_each_pair's_order": {"agree": 172, "disagree": 0, "too_close_to_tell": 18}, "mean_difference": 0.03, "mean_absolute_difference_as_percent_of_the_mean_size": 4.9, "mean_absolute_difference_in_changes_between_members_as_percent_of_their_mean_size": 7.2}}}]}